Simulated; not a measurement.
{"formula": "Nb4FeGe3", "space_group": "I4/mcm", "property": "plasma frequency and Fermi velocity", "method": {"name": "r²SCAN", "program": "The DFT code and BoltzTraP2 26.3.1", "known_error": "In our tests on 28 metals, its plasma frequencies missed the measured ones by 13% in the median and were mostly too high, most of all in the magnets Fe and FeSn, at 1.7 and 2.6 times the measured."}, "notes": ["BoltzTraP2 interpolated the bands from 3878 irreducible k-points. The sums over the Fermi surface are at 300 K, without spin–orbit coupling. The plasma frequency is Drude's, unscreened. All electrons are taken to have one mean free path λ, which isn't calculated. Correlations that make electrons heavier are left out.", "These are the figures of the magnetic order that is given, and can change much with that order.", "The remaining notes are on the crystal's structure and ground state.", "r²SCAN puts the magnetic metals Cr, Fe and Co too low in energy beside many of their compounds, so one that has been made can seem unstable, most of all where that element is among its competing phases.", "r²SCAN can give a metal moments that are too large, or that the real one lacks, and can choose the wrong order."], "caution": "The crystal's structure or ground state is in some doubt; see the notes after the results.", "structure": {"cell": {"a": 10.1, "c": 4.979}, "sites": [["Nb", "16k", 0.0819, 0.2204, 0], ["Fe", "4b", 0, 0.5, 0.25], ["Ge", "4a", 0, 0, 0.25], ["Ge", "8h", 0.1554, 0.6554, 0]], "relaxed_in": "r²SCAN", "starting_structure": "a calculated one from the Alexandria database"}, "values": {"plasma_frequency_eV": 2.49, "rms_fermi_velocity_1e5_m_per_s": 2.86, "resistivity_times_mean_free_path_1e-16_ohm_m2": 25.2, "lowest_plasma_frequency_eV": 2.33, "highest_plasma_frequency_eV": 2.77, "resistivity_times_mean_free_path_along_best_axis_1e-16_ohm_m2": 21.1, "resistivity_times_mean_free_path_along_worst_axis_1e-16_ohm_m2": 27.8, "spin_polarisation_of_current_percent": -2}, "ground_state": {"method": "r²SCAN", "program": "dft", "energy_above_hull_meV_per_atom": 17, "magnetic_order": "ferromagnetic", "kind_of_order_is_decided_in_this_method": false}, "notes_on_the_results": {"notes": ["The plasma frequency is 2.33 eV in the ab plane and 2.77 along c, with a root mean square of 2.49.", "The resistivity times λ is 27.8 × 10⁻¹⁶ Ω m² in the ab plane and 21.1 along c, with a harmonic mean of 25.2.", "The mean plasma frequency is 1.74 eV for the majority spin and 1.78 eV for the minority spin, which add in squares. In these sums the two spins have 0.17 and 0.29 states per eV and atom, with root-mean-square velocities of 3.32 and 2.57 × 10⁵ m/s. With one relaxation time, the current's spin polarisation is 2%, in favour of the minority spin.", "The remaining notes are on the crystal's structure and ground state.", "The magnetic order is undecided, since the lowest states are too close to rank with confidence."]}, "run_times": {"this_property": ["r²SCAN single point with band energies, 21 runs (16 atoms, 360 k-points, spin-polarised): from 24 s (bands at 42 k-points) to 1.7 min (bands at 485 k-points) on 16 vCPUs (AMD EPYC), summing to 22 min.", "BoltzTraP2, band interpolation and Boltzmann transport, 5 runs (16 atoms, 16 bands): from 4 s (42 irreducible k-points) to 24 s (1,380 irreducible k-points) on 4 vCPUs (AMD EPYC), summing to 47 s.", "BoltzTraP2, band interpolation and Boltzmann transport (16 atoms, 16 bands, 3,878 irreducible k-points): 78 s on 32 vCPUs (Intel Xeon).", "Together these used 6.7 vCPU-hours."]}}